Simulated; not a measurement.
{"formula": "VCoRuRh", "space_group": "Pmmm", "property": "magnetic ordering temperature, exchange couplings and magnons", "method": {"name": "r²SCAN linear response, with a classical Monte Carlo", "program": "The DFT code and UppASD 6.0.2"}, "notes": ["The spins are turned slightly, with all the electrons free to relax, and the energy is mapped on E = −Σ J e·e over pairs of unit vectors, so a positive J favours parallel spins.", "The Curie–Weiss temperature is much rougher than an ordering temperature, and can have the wrong sign where couplings compete.", "A coupling's neighbours are the number of such pairs that an atom of its first site has, on average.", "The remaining notes are on the crystal's structure and ground state.", "r²SCAN puts the magnetic metals Cr, Fe and Co too low in energy beside many of their compounds, so one that has been made can seem unstable, most of all where that element is among its competing phases.", "r²SCAN can give a metal moments that are too large, or that the real one lacks, and can choose the wrong order."], "caution": "Some of these results are doubtful; see the notes after them.", "values": {"neel_temperature_K": 283, "mean_field_temperature_K": 385, "curie_weiss_temperature_K": 68, "model_keeps_the_order": true, "magnon_bandwidth_meV": 266, "fastest_magnon_speed_km_per_s": 55, "slowest_magnon_speed_km_per_s": 27, "mean_spins_with_what_they_induce_μB": {"Co": 1.35}, "chief_couplings": [{"pair": "Co–Co", "distance_Å": 3.54, "neighbours": 2, "spins": "parallel", "J_meV": 25.5}, {"pair": "Co–Co", "distance_Å": 3.79, "neighbours": 2, "spins": "opposed", "J_meV": 0.46}, {"pair": "Co–Co", "distance_Å": 3.79, "neighbours": 2, "spins": "parallel", "J_meV": -0.02}, {"pair": "Co–Co", "distance_Å": 5.19, "neighbours": 4, "spins": "opposed", "J_meV": -8.9}, {"pair": "Co–Co", "distance_Å": 5.19, "neighbours": 4, "spins": "parallel", "J_meV": -5.0}, {"pair": "Co–Co", "distance_Å": 5.35, "neighbours": 4, "spins": "opposed", "J_meV": -4.3}, {"pair": "Co–Co", "distance_Å": 6.42, "neighbours": 8, "spins": "opposed", "J_meV": -0.44}, {"pair": "Co–Co", "distance_Å": 8.04, "neighbours": 4, "spins": "parallel", "J_meV": 2.2}, {"pair": "Co–Co", "distance_Å": 8.04, "neighbours": 4, "spins": "opposed", "J_meV": 1.0}, {"pair": "Co–Co", "distance_Å": 8.88, "neighbours": 8, "spins": "opposed", "J_meV": 0.8}, {"pair": "Co–Co", "distance_Å": 10.63, "neighbours": 2, "spins": "parallel", "J_meV": 1.7}]}, "structure": {"cell": {"a": 3.545, "b": 3.793, "c": 3.779}, "sites": [["V", "1a", 0, 0, 0], ["Co", "1g", 0, 0.5, 0.5], ["Ru", "1f", 0.5, 0.5, 0], ["Rh", "1d", 0.5, 0, 0.5]], "relaxed_in": "r²SCAN", "starting_structure": "a calculated one from the Alexandria database"}, "ground_state": {"method": "r²SCAN", "program": "dft", "energy_above_hull_meV_per_atom": 81, "magnetic_order": "antiferromagnetic"}, "notes_on_the_results": {"notes": ["In this calculation it is a metal. The moment on Ru (0.23 μB) counts as induced, and not as a spin. Induced moments are by Hirshfeld's partitioning.", "All of one atom's couplings add up to: Co +99.5 meV. In such a sum each counts as positive where it favours this order. The model fades them out between 12 and 24 Å, and each sum is of the faded ones, though the chief couplings are given whole. In the model, parallel spins lie 41 meV per spin above this order, with the structure held.", "In the model this order is stable against every small turn, so no spiral, canting or other order lies lower.", "Couplings that oppose this order cancel 32% of those that favour it. The Monte Carlo's figure is sensitive to errors in that share.", "The magnons are from linear spin-wave theory without anisotropy. The higher magnons would be broadened by the electrons' spin flips.", "The response is on a k-mesh of 1,000 points, with a smearing of 0.1 eV.", "A metal's distant couplings converge slowly. In our test on 142 metals of up to 16 atoms, by the force theorem, a k-mesh 1.5 times as fine, with the couplings faded out by 36 Å, changed the mean-field temperature by a median 1%. It changed those stiffnesses and magnon speeds that we would give as values by a median 3%, and one in ten by over 14%, and it reversed the order's stability against small turns in 9 of the metals."]}, "run_times": {"this_property": ["r²SCAN single point (8 atoms, 144 k-points, spin-polarised, light settings): 15 s on 4 vCPUs (AMD EPYC).", "r²SCAN single point with exchange couplings (8 atoms, 1,000 k-points, spin-polarised): 18 min on 8 vCPUs (Intel Xeon).", "UppASD, classical Heisenberg Monte Carlo temperature scan with the model's ground state and spin waves (2 spins and 1,148 couplings per cell, supercells of some thousands of spins): 5.1 min on 4 vCPUs (AMD EPYC).", "Together these used 2.8 vCPU-hours."]}}